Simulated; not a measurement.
{"material": "amorphous As₄₁Ge₂₉Te₃₀", "nominal_atomic_percent": {"As": 41.0, "Ge": 29.0, "Te": 30.0}, "how_its_cells_were_made": "A learned potential (a NEP) cooled 6 melts of about 100 atoms (starting temperature 1200 K) at 0.7 K/ps, under 0.3 GPa, and another, PET-MAD, annealed them. VASP, in r²SCAN+rVV10 without spin, then relaxed each glass's atoms and volume at 0 K. The melts were cooled under a load, which was chosen to bring six trial glasses near their measured densities. So fast a quench leaves more disorder than a real glass has, and the composition may really crystallise or unmix.", "cell": "Number 6 of 6. One cell's values scatter about the glass's.", "atoms_in_the_cell": {"As": 42, "Ge": 30, "Te": 31}, "structure": {"method": "A learned potential's quench, last relaxed in r²SCAN+rVV10 by our DFT code.", "cubic_cell_side_angstrom": 14.351, "positions_angstrom": {"As": [[9.06, 2.67, 3.28], [9.9, 13.29, 1.87], [1.27, 12.24, 8.61], [2.18, 1.22, 9.54], [3.39, 14.25, 11.21], [13.64, 1.85, 0.98], [7.81, 1.01, 9.55], [6.84, 6.83, 9.87], [6.7, 3.74, 6.05], [6.52, 6.89, 1.16], [10.71, 11.09, 7.17], [12.04, 8.99, 7.0], [8.38, 12.85, 3.78], [14.13, 12.73, 12.51], [8.56, 4.3, 7.58], [7.14, 4.41, 9.56], [13.71, 6.42, 7.64], [8.62, 11.37, 0.68], [11.19, 0.62, 10.97], [10.75, 0.05, 13.34], [0.73, 4.42, 8.11], [7.01, 1.76, 2.11], [2.82, 13.99, 7.79], [13.88, 4.26, 0.15], [9.35, 13.54, 8.6], [10.51, 7.81, 8.59], [12.2, 10.35, 1.58], [6.17, 0.35, 7.79], [7.26, 10.95, 2.72], [7.45, 12.61, 7.23], [11.96, 5.91, 9.27], [5.55, 3.56, 2.94], [5.21, 6.28, 11.68], [6.98, 13.94, 11.44], [8.86, 7.02, 11.46], [7.64, 4.63, 3.9], [11.81, 12.26, 3.12], [12.2, 3.98, 12.73], [13.77, 13.84, 8.56], [2.6, 1.36, 12.99], [3.16, 2.67, 5.33], [7.66, 1.42, 6.12]], "Ge": [[5.19, 4.87, 0.86], [1.76, 12.41, 11.05], [5.1, 11.9, 2.22], [0.17, 0.74, 13.26], [4.46, 1.02, 0.38], [6.72, 0.38, 4.12], [13.88, 3.1, 6.4], [3.42, 8.45, 9.25], [9.38, 9.1, 3.96], [2.38, 4.97, 6.34], [2.67, 7.5, 13.13], [12.64, 12.6, 6.76], [11.45, 8.04, 4.76], [3.13, 3.75, 12.04], [9.18, 6.57, 6.9], [12.62, 12.99, 10.57], [11.61, 10.8, 9.86], [9.94, 9.42, 1.52], [2.88, 0.42, 2.21], [1.09, 9.41, 6.71], [8.41, 12.21, 10.47], [2.34, 11.12, 0.35], [4.57, 8.36, 0.46], [6.99, 7.27, 13.13], [4.36, 7.84, 5.33], [10.17, 11.32, 4.73], [12.91, 6.92, 11.46], [13.04, 6.87, 14.16], [0.88, 7.95, 8.96], [11.46, 2.24, 14.31]], "Te": [[1.62, 7.15, 4.93], [4.15, 2.92, 9.4], [4.48, 6.09, 7.45], [6.41, 11.12, 9.16], [2.61, 5.27, 0.49], [0.63, 8.91, 14.29], [10.43, 7.49, 14.2], [9.89, 10.64, 11.91], [3.22, 10.27, 11.37], [4.3, 13.55, 4.18], [13.3, 8.37, 2.9], [1.06, 6.07, 11.11], [1.0, 13.07, 1.7], [3.53, 9.86, 2.59], [1.26, 0.91, 5.97], [9.91, 3.94, 1.19], [4.82, 12.81, 14.11], [13.82, 9.4, 10.72], [11.78, 0.24, 5.23], [1.87, 2.75, 3.06], [6.4, 9.79, 13.35], [3.74, 10.03, 7.0], [13.37, 2.17, 11.17], [9.14, 4.4, 11.28], [13.52, 4.04, 4.05], [10.89, 5.55, 5.18], [11.66, 2.1, 7.28], [0.04, 11.43, 5.21], [8.24, 0.72, 13.4], [5.82, 3.82, 12.79], [7.61, 8.37, 5.8]]}}, "density": {"method": "The volume that VASP's r²SCAN+rVV10 gave after the learned potential's quench.", "known_error": "It was about 4% under the measured density in 32 chalcogenide glasses and films.", "g_per_cm3": 5.21}, "thermal_conductivity": {"method": "Calculated by the harmonic theory of Allen and Feldman, in r²SCAN+rVV10 without spin, by our plane-wave PAW DFT code. That relaxed the cell's atoms again at its volume, to 0.003 eV/Å, and found its force constants by perturbation theory, at 300 eV and Γ. They were interpolated to 4×4×4 wavevectors. The long-ranged forces of the Born charges are left out in this cell, where the filled and empty levels at that k-point, which may be a defect's, lie within 0.5 eV, and the levels there are smeared by 0.05 eV. A mode's diffusivity sums its couplings to the others by the heat flux, and we gave that sum's delta function a Gaussian's standard deviation of 0.38 meV, which is four spacings of the lower half of the modes. The modes have Bose–Einstein statistics, and the structure is frozen at every temperature. Anharmonicity, the long free paths of sound waves, any electrons' heat and a film's interfaces are left out.", "known_error": "It usually reads low, and it failed its check on changes. For about 35 chalcogenide glasses and films at room temperature, it gave a median of about 0.75 of the measured value, and 0.6 to 1.15 for eight in ten. Most bulk selenides read about 0.7, as did Ge₂Sb₂Te₅, the best-measured film, while one laboratory's films and two Te-rich glasses mostly read high. It followed the changes among bulk Ge–Ga–Se glasses, but among like tellurides it did worse than assuming none. Other temperatures are unchecked, and many such glasses soften or crystallise below 600 K.", "at_300_k_w_per_m_k": 0.147, "along_x_y_and_z_at_300_k_w_per_m_k": [0.14, 0.157, 0.144], "by_temperature_w_per_m_k": {"100 K": 0.135, "150 K": 0.142, "200 K": 0.145, "250 K": 0.146, "300 K": 0.147, "400 K": 0.148, "500 K": 0.148, "600 K": 0.148}}, "run_times": ["r²SCAN+rVV10 relaxation, perturbation theory and Allen–Feldman sums in our DFT code (103 atoms): 1,061 s on 16 vCPUs (AMD EPYC)."]}